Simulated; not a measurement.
{"conductor": "Cu (fcc)", "boundary": "Σ13 (320)[001] symmetric tilt boundary", "disorientation_deg": 22.6, "guest": "Zn", "series": ["The resistance that guests add to the Σ13 (320)[001] symmetric tilt boundary of Cu (fcc)", "The resistance that Zn adds to conductors' grain boundaries"], "method": "Landauer transmission at zero bias between two semi-infinite perfect crystals, from plane-wave PAW DFT in our DFT code, in r²SCAN, PBEsol and LAK (the meta-GGA of Lebeda, Aschebrock and Kümmel), all on one structure. The junction's potential comes from a slab of 98 atoms, with about 15 Å or more of each crystal, k-points that span 38 Å or more, a Gaussian smearing of 0.1 eV and no search for lower electronic states. Each crystal's potential comes from a bulk run of its own. The plane waves fade out smoothly around 450 eV in r²SCAN, 360 eV in PBEsol and 570 eV in LAK. The conductance per area, G, is averaged over the electrons' energies at 300 K, with the atoms at rest, and is summed over 1,488 inequivalent k-points in r²SCAN, which the program refined. With G₁ and G₂ the perfect crystals' ballistic conductances, the specific resistance is 1/G − (1/G₁ + 1/G₂)/2, a formula that takes the arriving electrons' directions to be randomised. 1 fΩ m² is 10⁻¹⁵ Ω m². Those sizes and methods are of the cell with 4.34 guests per nm². The clean boundary has the same cutoffs, in its own repeat.", "structure_found_by": "The clean boundary is flat, ordered and at 0 K. 3,648 trials on interatomic potentials, ranked by the learned potential PET-MAD, proposed its forms. r²SCAN relaxed the best in a periodic bicrystal, whose boundaries are about 13 Å apart, and this is the lowest that ended soundly, or the simplest that ties with it. It was then set between two perfect crystals at r²SCAN's lattice, which were held at the offset of that bicrystal's grains, and r²SCAN relaxed the 19 Å between them again, in a slab with about 7 Å or more of each. At 1.45 guests per nm², a learned potential proposed the guest's sites, r²SCAN relaxed 6 of them, and the lowest sound one was taken. Each denser cell starts from that site in a smaller repeat, with no new search, so it needn't be the lowest form at its coverage, and whether it would form wasn't calculated. Every cell was relaxed as a bicrystal with guests at one of its two boundaries, whose grains could part and slide, and then between perfect crystals as the clean one was. The guests are an ordered array, and not a random one. The dilute guest had no moment over 0.1 μB, so no cell has spin.", "tests": "On 15 ordered grain boundaries in 11 conductors, 25 Å of each crystal in the slab changed the resistance by at most 0.5%. Relaxing a region about 10 Å thicker around each of those boundaries changed its resistance by at most 2%. As a second code, SIESTA with TBtrans repeated 200 of our smaller ordered boundaries in PBEsol, on the same structures and by the same formula. Of those, 95 had a guest, and 183 were drawn at random. It gave no result on 2 more. Our DFT code's whole resistance differed from SIESTA's by a median 1.3%, and by at most 20%. In seven null tests, in which the guest was the host's own atom in a shaken supercell, the resistance came within 1.5% of the clean boundary's, and our margin for a real change is twice that. Without the refined run, what the guests add in the main method moved by a median 0.2% of the clean boundary's resistance, and by at most 3%, in 51 cells of 19 cases. A null test at copper's coherent twin was then 3.6% off, so without that run the margin is 7% at a boundary that reflects under a tenth.", "lab_check": "We found no usable measurement of what a known amount of an impurity adds to a boundary's resistance. On elemental metals' clean boundaries this method missed its lab check, as in earlier studies, since real polycrystals resisted up to several times as much.", "the_dilute_site": {"about": "In r²SCAN, PBEsol and RPBE, on r²SCAN's structures, scaled to each method's lattice, at a fixed length and at 0 K. A negative energy favours the boundary over the guest's lowest site in the bulk. In 20 tests, twice the area moved such an energy by about 0.04 eV on average (3 to 6% of the mean size), and by 0.2 eV at most. The lab check above isn't of these energies.", "sort": "in place of Cu", "distance_from_the_boundary's_plane_A": 0.0, "segregation_energy_eV": {"r²SCAN": -0.18, "PBEsol": -0.19, "RPBE": -0.16}}, "by_coverage": [{"guests_per_nm2": 1.45, "guests'_spacing_along_their_rows_and_between_those_A": [8.4, 8.2], "doubts": ["Some of these results are doubtful; see the notes after them."], "results": {"r²SCAN": {"specific_resistance_fOhm_m2": 0.111, "conductance_per_fOhm_m2": 1.032, "perfect_crystal's_ballistic_conductance_per_fOhm_m2": 1.17, "percent_of_channels_reflected": 11.4, "program's_estimate_of_the_k_sum's_error_in_the_conductance_percent": 0.6}, "PBEsol": {"specific_resistance_fOhm_m2": 0.11, "conductance_per_fOhm_m2": 1.034, "perfect_crystal's_ballistic_conductance_per_fOhm_m2": 1.17, "percent_of_channels_reflected": 11.4, "program's_estimate_of_the_k_sum's_error_in_the_conductance_percent": 0.6}, "LAK": {"specific_resistance_fOhm_m2": 0.114, "conductance_per_fOhm_m2": 1.027, "perfect_crystal's_ballistic_conductance_per_fOhm_m2": 1.16, "percent_of_channels_reflected": 11.7, "program's_estimate_of_the_k_sum's_error_in_the_conductance_percent": 0.5}}, "clean_boundary's_specific_resistance_fOhm_m2": {"r²SCAN": 0.117, "PBEsol": 0.116, "LAK": 0.12}, "added_resistance_fOhm_m2": {"r²SCAN": -0.007, "PBEsol": -0.006, "LAK": -0.006}, "added_as_percent_of_the_clean": {"r²SCAN": -6, "PBEsol": -5, "LAK": -5}, "agreement": "All 3 methods with a value have it lower the resistance, by 5% to 6%.", "in_r²SCAN": {"guest's_neighbours_within_1.25_times_its_shortest_bonds_A": {"Cu": [2.67, 2.67, 2.68, 2.68, 2.68, 2.68, 2.7, 2.7, 2.7, 2.7, 2.7, 2.81, 2.81]}, "widening_over_the_clean_boundary_A": 0.03, "grains'_slide_from_the_start_A": 0.0, "largest_change_in_a_distance_under_3.5_A_from_the_start_A": 0.04, "guest's_Bader_charge_e": 0.29}, "notes_on_the_results": {"doubts": ["In r²SCAN and PBEsol and LAK this cell or the clean one lacks the second, refined self-consistent run, so their difference is less sure."]}}, {"guests_per_nm2": 4.34, "guests'_spacing_along_their_rows_and_between_those_A": [3.6, 6.4], "doubts": ["Some of these results are doubtful; see the notes after them."], "results": {"r²SCAN": {"specific_resistance_fOhm_m2": 0.113, "conductance_per_fOhm_m2": 1.03, "perfect_crystal's_ballistic_conductance_per_fOhm_m2": 1.17, "percent_of_channels_reflected": 11.6, "program's_estimate_of_the_k_sum's_error_in_the_conductance_percent": 0.6}, "PBEsol": {"specific_resistance_fOhm_m2": 0.112, "conductance_per_fOhm_m2": 1.032, "perfect_crystal's_ballistic_conductance_per_fOhm_m2": 1.17, "percent_of_channels_reflected": 11.6, "program's_estimate_of_the_k_sum's_error_in_the_conductance_percent": 0.6}, "LAK": {"specific_resistance_fOhm_m2": 0.116, "conductance_per_fOhm_m2": 1.025, "perfect_crystal's_ballistic_conductance_per_fOhm_m2": 1.16, "percent_of_channels_reflected": 11.9, "program's_estimate_of_the_k_sum's_error_in_the_conductance_percent": 0.5}}, "clean_boundary's_specific_resistance_fOhm_m2": {"r²SCAN": 0.117, "PBEsol": 0.116, "LAK": 0.12}, "added_resistance_fOhm_m2": {"r²SCAN": -0.005, "PBEsol": -0.004, "LAK": -0.004}, "added_as_percent_of_the_clean": {"r²SCAN": -4, "PBEsol": -3, "LAK": -3}, "agreement": "All 3 methods with a value have it lower the resistance, by 3% to 4%.", "in_r²SCAN": {"guest's_neighbours_within_1.25_times_its_shortest_bonds_A": {"Cu": [2.67, 2.67, 2.68, 2.68, 2.68, 2.68, 2.71, 2.72, 2.72, 2.72, 2.72, 2.84, 2.84]}, "widening_over_the_clean_boundary_A": 0.07, "grains'_slide_from_the_start_A": 0.01, "largest_change_in_a_distance_under_3.5_A_from_the_start_A": 0.06, "guest's_Bader_charge_e": 0.29}, "notes_on_the_results": {"doubts": ["In r²SCAN and PBEsol and LAK this cell or the clean one lacks the second, refined self-consistent run, so their difference is less sure."]}}], "the_boundary": {"about": "In r²SCAN, for the clean boundary in the periodic bicrystal. A bond joins atoms within 3.05 Å. An atom is disturbed if its neighbours lie, as a root mean square, over a tenth of the shortest bond from their places in either grain.", "lattice_constants_A": [3.576, 3.576, 3.576], "energy_J_m2": 0.842, "excess_volume_A3_per_A2": 0.23, "repeat's_area_A2": 23.0, "the_boundary's_plane_is": "a mirror", "disturbed_atoms_per_nm2": 34.7, "net_bonds_missing_per_nm2": 13.0, "shortest_distances_A": {"bicrystal": {"Cu–Cu": 2.27}, "bulk": {"Cu–Cu": 2.53}}}, "structure_at_4.34_guests_per_nm2": {"guest's_place_among_the_atoms_between_counted_from_0": 19, "repeat_in_the_plane_A": [[3.5757, 0.0, 0.0], [1.7878, 6.4461, 0.0]], "lower_crystal": {"fills_the_heights_below_A": 3.128, "vectors_A": [[-3.5757, 0.0, 0.0], [-1.7878, -6.4461, 0.0], [0.0, 2.4793, 0.4959]], "atoms_A": [["Cu", 0.0, -0.006, 6.351]]}, "atoms_between_A": [["Cu", 1.788, 4.458, 3.38], ["Cu", 3.576, 0.487, 3.875], ["Cu", 3.576, 2.973, 4.363], ["Cu", 3.576, 5.446, 4.88], ["Cu", 1.788, 1.485, 5.352], ["Cu", 1.788, 3.963, 5.867], ["Cu", 0.0, -0.012, 6.364], ["Cu", 3.576, 2.484, 6.834], ["Cu", 3.576, 4.945, 7.387], ["Cu", 1.788, 0.982, 7.816], ["Cu", 1.788, 3.477, 8.37], ["Cu", 1.788, 5.922, 8.87], ["Cu", 3.576, 2.005, 9.258], ["Cu", 3.576, 4.444, 9.943], ["Cu", 1.788, 0.487, 10.258], ["Cu", 1.788, 3.004, 10.902], ["Cu", 1.788, 5.442, 11.433], ["Cu", 3.576, 1.517, 11.588], ["Cu", 1.788, 0.188, 12.733], ["Zn", 3.576, 3.925, 12.733], ["Cu", 3.575, 1.516, 13.878], ["Cu", 1.788, 5.441, 14.033], ["Cu", 1.788, 3.003, 14.564], ["Cu", 1.788, 0.486, 15.209], ["Cu", 3.575, 4.443, 15.523], ["Cu", 3.575, 2.003, 16.209], ["Cu", 1.788, 5.921, 16.597], ["Cu", 1.788, 3.476, 17.096], ["Cu", 1.787, 0.981, 17.65], ["Cu", 3.575, 4.944, 18.079], ["Cu", 3.575, 2.483, 18.633], ["Cu", 0.0, -0.013, 19.103], ["Cu", 1.787, 3.962, 19.599], ["Cu", 1.787, 1.484, 20.114], ["Cu", 3.575, 5.445, 20.586], ["Cu", 3.575, 2.972, 21.104], ["Cu", 3.575, 0.486, 21.591], ["Cu", 1.787, 4.457, 22.087]], "upper_crystal": {"fills_the_heights_above_A": 22.338, "vectors_A": [[3.5757, 0.0, 0.0], [1.7878, 6.4461, 0.0], [0.0, -2.4793, 0.4959]], "atoms_A": [["Cu", 0.0, -0.007, 19.115]]}}, "run_times": ["r²SCAN relaxation between two leads, in our DFT code (66 atoms): 12 s on one H200.", "r²SCAN relaxation of a bicrystal and its third vector, in our DFT code (150 atoms): 20 s on one H100.", "r²SCAN relaxation of a bicrystal and its third vector, in our DFT code (150 atoms): 89 s on 32 vCPUs (AMD EPYC 9755).", "r²SCAN relaxation between two leads, in our DFT code, 2 runs (66 to 198 atoms): 60 to 1,367 s each on 32 vCPUs (AMD EPYC, Intel Xeon).", "r²SCAN transmission in our DFT code, 2 runs (98 to 294 atoms): 50 to 394 s each on one H100.", "PBEsol transmission in our DFT code, 2 runs (98 to 294 atoms): 50 to 387 s each on one H100.", "LAK transmission in our DFT code (294 atoms): 706 s on one H100.", "LAK transmission in our DFT code, 2 runs (98 atoms): 562 to 3,544 s each on 32 vCPUs (AMD EPYC, Intel Xeon).", "r²SCAN relaxation of a bicrystal and its third vector, in our DFT code, 2 runs (50 atoms): 28 to 56 s each on 16 vCPUs (AMD EPYC 9755, Intel Xeon).", "r²SCAN transmission in our DFT code (98 atoms): 1,587 s on 32 vCPUs (Intel Xeon).", "PBEsol transmission in our DFT code (98 atoms): 1,365 s on 32 vCPUs (AMD EPYC 9755)."]}